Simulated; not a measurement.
{"formula": "Cs3AuCl", "space_group": "P2_1/m", "property": "magnetic ground state among collinear orders", "method": {"name": "r²SCAN+rVV10", "program": "dft", "known_error": "On metals with no moment on V to Ni or in an f shell in our tests, it told rightly whether a magnet has a net moment or is an antiferromagnet in 4 of 7, gave moments to 7 of 18 that have no magnetic order, and made weak magnets' moments several times too large. Its competing phases and elements may have used any of our builds. Put on one zero, their energies agreed within 0.13 meV per atom in nine of ten, but about one magnetic run in fifty ended in another state."}, "notes": ["The moments are spins alone, and a site's is that within a sphere whose radius is about 0.4 of its atom's shortest bond.", "A label such as Cs3 counts that element's sites, in the structure's order."], "caution": "Some of these results are doubtful; see the notes after them.", "structure": {"cell": {"a": 8.593, "b": 4.863, "c": 13.285, "beta": 102.83}, "sites": [["Cs", "2e", 0.0207, 0.25, 0.3432], ["Cs", "2e", 0.2629, 0.25, 0.9929], ["Cs", "2e", 0.4674, 0.25, 0.6545], ["Au", "2e", 0.6343, 0.25, 0.1751], ["Cl", "2e", 0.7557, 0.25, 0.5061]], "relaxed_in": "r²SCAN+rVV10", "starting_structure": "a calculated one from the Alexandria database"}, "values": {"magnetic_order": "antiferromagnetic", "kind_of_order_is_decided_in_this_method": true, "net_moment_μB_per_formula_unit": 0.0, "site_moments_μB": {"Cs3": [0.01, -0.01]}, "list_of_orders": [{"order": "spins opposed in half of the Au–Cs3 pairs at 3.57 Å, half of the Cs1–Cs3 pairs at 4.83 Å, all at 4.98 Å, half at 5.03 Å and 1/3 at 6.96 Å", "energy_meV_per_magnetic_atom": -11.4}, {"order": "spins opposed in half of the Au–Cs3 pairs at 3.57 Å, half of the Cs1–Cs3 pairs at 4.83 Å, none at 4.98 Å, half at 5.03 Å and 2/3 at 6.96 Å", "energy_meV_per_magnetic_atom": -10.1}, {"order": "the ground state's order (spins opposed in half of the Cs1–Cs3 pairs at 4.83 Å, none at 4.98 Å, half at 5.03 Å and all at 6.96 Å)", "energy_meV_per_magnetic_atom": -10.0}, {"order": "parallel spins", "energy_meV_per_magnetic_atom": 0}]}, "ground_state": {"method": "r²SCAN+rVV10", "program": "dft", "energy_above_hull_meV_per_atom": 75}, "notes_on_the_results": {"notes": ["By their coarse meshes of k-points, the list's energies can be several meV off.", "Spins are opposed in half of the Cs1–Cs3 pairs at 4.85 Å and in all of the Cs1–Cs1 pairs at 4.86 Å. Each spin is spread over several atoms or lies between them. The spin density's absolute value adds up to 0.53 μB per formula unit, and the moments within atomic spheres, without their signs, to 0.02. The state that counts as parallel spins has a net moment of 0.58 μB per formula unit. DFT often gives a metal weak moments that the real one lacks, so this one's may not be real.", "This is the lowest state found from 21 collinear starts. The list's distances and energies, per magnetic atom, are from rougher runs with fewer k-points, on the structure relaxed from parallel spins. With the two compared states relaxed and with the full k-points, this state lies 12.0 meV per magnetic atom below parallel spins. Most of the moment lies outside the spheres of the atoms that count as magnetic, so these energies aren't couplings between those atoms' spins. The list leaves out the starts that lost their opposed spins, or that were compared only on other k-points, and some higher states. With the full k-points, the start that is lowest in the list ends 0.4 meV per magnetic atom above this order, before either is relaxed. The atoms that count as magnetic here are 2/3 of the Cs.", "In its magnetic order, a distortion strains the crystal by up to 0.7% and shifts atoms by up to 0.07 Å, which is averaged out in the structure that is given.", "Its bands and formation energy have no values with spin–orbit coupling, since the run with it ended with other moments than the run without, which may or may not be the coupling's doing.", "The ground state's bands, in r²SCAN+rVV10, touch or overlap only slightly, and that functional can close a real gap.", "The ground state leaves out spin–orbit coupling, which would change its few states at the Fermi level.", "Another opposed order of its spins, which wasn't relaxed, may lie as low, and would have somewhat different moments and bands."]}}